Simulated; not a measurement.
{"formula": "MgCdInCl5", "space_group": "C2/c", "property": "orbital make-up of the electronic states", "method": {"name": "r²SCAN+rVV10, with Löwdin's projections of the states", "program": "our DFT code", "known_error": "In our tests on 61 crystals, our DFT code and VASP agreed within 0.05 eV on a centre and 1 point on a share nine times in ten, but another choice of orbitals often changes a share by 10 to 60% of itself, and typically moves a centre by 0.1 eV, or by 0.3 for an early metal's d and 0.7 for a metal's p."}, "notes": ["Our DFT code projects the states on free atoms' orbitals, made orthogonal by Löwdin's method, and our own script averages over energy, so counts and shares are approximate.", "A shell's centre is the mean energy of the middle 80% of its filled states, over all its element's atoms, and its marks are the means around their 10% and 90% points. Its count includes its share of the bonds, so a formally empty shell has one too.", "In our tests against measurement (in arXiv:1505.05245 and arXiv:2007.11150), r²SCAN put the d states of Zn and Cd 1.6 to 3.2 eV too high.", "Energies are from the valence-band top, and states are counted down to −17 eV. A shell may have gaps between its marks, so its centre is a mean and needn't be a level. Weight in a distant band can pull a mark far out, and the centre too.", "The shares of the highest filled and the lowest empty state are means over any states that are degenerate with them. Those within 0.3 eV can differ, since a flatter band nearby can outweigh that state.", "These states are calculated without spin–orbit coupling, which would split In 5p.", "The remaining notes are on the crystal's structure and ground state.", "The gap of a halide in r²SCAN+rVV10 is typically 25 to 35% too narrow, by our tests."], "caution": "Some of these results are doubtful; see the notes after them.", "structure": {"cell": {"a": 8.509, "b": 11.432, "c": 9.23, "beta": 109.32}, "sites": [["Mg", "4a", 0, 0, 0], ["Cd", "4e", 0, 0.3258, 0.25], ["In", "4e", 0, 0.6677, 0.25], ["Cl", "4e", 0, 0.9271, 0.25], ["Cl", "8f", 0.1195, 0.1971, 0.0972], ["Cl", "8f", 0.2049, 0.4297, 0.4653]], "relaxed_in": "r²SCAN+rVV10", "starting_structure": "a calculated one from the Alexandria database"}, "values": {"filled_shells": {"Cd 4d": {"electrons_per_atom": 10.0, "centre_eV": -7.99, "lower_mark_eV": -8.1, "upper_mark_eV": -7.3}, "In 5s": {"electrons_per_atom": 2.0, "centre_eV": -1.85, "lower_mark_eV": -4.5, "upper_mark_eV": -0.2}, "In 5p": {"electrons_per_atom": 0.8, "centre_eV": null, "lower_mark_eV": null, "upper_mark_eV": -2.0}, "Cl 3p": {"electrons_per_atom": 5.7, "centre_eV": -2.77, "lower_mark_eV": -4.5, "upper_mark_eV": -1.7}}, "shares_within_0.3_eV_of_the_valence_band_top_percent": {"In 5s": 56, "Cl 3p": 41, "In 5p": 2, "the rest": 1}, "shares_within_0.3_eV_of_the_conduction_band_bottom_percent": {"In 5p": 29, "Cl 3p": 16, "In 5s": 1, "the rest": 53}, "shares_of_the_highest_filled_state_percent": {"In 5s": 55, "Cl 3p": 43, "In 5p": 1, "the rest": 1}, "shares_of_the_lowest_empty_state_percent": {"In 5p": 25, "Cl 3p": 13, "In 5s": 2, "the rest": 59}}, "ground_state": {"method": "r²SCAN+rVV10", "program": "our DFT code", "energy_above_hull_meV_per_atom": 68, "magnetic_order": "none"}, "notes_on_the_results": {"notes": ["Part of In 5p lies far down, among the s bands, which pull its lower mark down to −15.3 eV, and can pull its centre too, which comes out at −5.58 eV, so neither is given as a value.", "The rest of the states lies in shells that aren't named, such as most elements' outer s, or in no orbital, as between the atoms. At the conduction-band bottom it is so large that the named shells are a poor description. Most metals' empty p shells aren't projected on, so their neighbours' counts and shares take in part of that weight."]}, "run_times": {"this_property": ["Our DFT code, r²SCAN+rVV10 single point with density of states (16 atoms, 48 k-points, 567-point k-mesh for the density of states): 22 s on 16 vCPUs (AMD EPYC)."]}}